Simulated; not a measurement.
{"formula": "Ba2CuZn3", "space_group": "Fmmm", "property": "electric field gradients and quadrupole couplings", "method": {"name": "r²SCAN", "program": "dft", "known_error": "In our tests on 74 crystals, 83 quadrupole couplings of various elements lay typically 10% from the measured ones, and within 25% four times in five, though small ones can be far off."}, "notes": ["The gradients are for atoms at rest. Vzz is the tensor's principal value of largest size. A coupling is the size of eQVzz/h, for the isotope's tabulated quadrupole moment Q (Stone, IAEA, INDC(NDS)-0833, 2021). A site's number counts its element's sites in the structure's order."], "caution": "Some of these results are doubtful; see the notes after them.", "values": {"sites": {"Ba1": {"Vzz_1e21_V_per_m2": -8.92, "asymmetry": 0.03, "isotope": "137Ba", "quadrupole_coupling_size_MHz": 50.9, "highest_NQR_line_MHz": 25.5}, "Ba2": {"Vzz_1e21_V_per_m2": -7.01, "asymmetry": 0.04, "isotope": "137Ba", "quadrupole_coupling_size_MHz": 40.0, "highest_NQR_line_MHz": 20.0}, "Cu": {"Vzz_1e21_V_per_m2": 5.09, "asymmetry": 0.09, "Vzz_axis": "along a", "isotope": "63Cu", "quadrupole_coupling_size_MHz": 27.1, "highest_NQR_line_MHz": 13.6}, "Zn1": {"Vzz_1e21_V_per_m2": 7.34, "asymmetry": 0.03, "isotope": "67Zn", "quadrupole_coupling_size_MHz": 21.7, "highest_NQR_line_MHz": 6.5}, "Zn2": {"Vzz_1e21_V_per_m2": 6.92, "asymmetry": 0.1, "isotope": "67Zn", "quadrupole_coupling_size_MHz": 20.4, "highest_NQR_line_MHz": 6.11}}}, "structure": {"cell": {"a": 9.163, "b": 9.069, "c": 15.78}, "sites": [["Ba", "8f", 0.25, 0.25, 0.25], ["Ba", "8g", 0.2483, 0, 0], ["Cu", "8i", 0, 0, 0.1672], ["Zn", "8i", 0, 0, 0.3296], ["Zn", "16m", 0, 0.2443, 0.0851]], "relaxed_in": "r²SCAN", "starting_structure": "a calculated one from the Alexandria database"}, "ground_state": {"method": "r²SCAN", "program": "dft", "energy_above_hull_meV_per_atom": 49, "magnetic_order": "none"}, "notes_on_the_results": {"notes": ["By Löwdin's projections, Cu's d orbitals hold 9.81 electrons, and dxy + dx²−y² − (dxz + dyz)/2 − dz² is −0.01, with z along the axis of Vzz. These counts move charge from anions to cations, so they compare only between sites with like neighbours, and to about 0.03 electron. A positive imbalance makes Vzz more positive, but uneven p orbitals, which aren't counted, often outweigh it.", "At Ba1, Ba2, Zn1 and Zn2, a coarser mesh of k-points may change the gradient by up to a quarter, or by 0.04 × 10²¹ V/m² where it is small."]}, "run_times": {"this_property": ["r²SCAN single point with electric field gradients (12 atoms, 576 k-points): 27 s on 16 vCPUs (AMD EPYC).", "r²SCAN single point with electric field gradients (12 atoms, 256 k-points): 33 s on 4 vCPUs (AMD EPYC).", "r²SCAN single point (12 atoms, 256 k-points): 51 s on 4 vCPUs (AMD EPYC).", "Together these used 13 vCPU-minutes."]}}